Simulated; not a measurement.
{"formula": "Sc4IrZn2Ga", "space_group": "R-3m", "property": "relaxed structure and formation energy", "method": {"name": "r²SCAN", "program": "dft", "known_error": "On alloys and other crystals with few anions or none in our tests, it missed measured formation enthalpies by 0.05 eV per atom and volumes by 1.5% on average. Its competing phases and elements may have used any of our builds. Put on one zero, their energies agreed within 0.13 meV per atom in nine of ten, but about one magnetic run in fifty ended in another state."}, "notes": ["A learned potential took the relaxation's first steps, and DFT finished it. No distortion of lower symmetry was looked for, except any that an order of spins or orbitals brings, so the crystal may be unstable against one.", "The values with spin–orbit coupling rest on a further run, with no atom moved. All the others leave it out.", "The hull is built from a list of measured and predicted phases of these elements, in the same method. Most of those were relaxed by a learned potential and then loosely by DFT, which in a few left the potential's cell as it was.", "In our tests the cohesive energies of 22 transition metals missed by 0.4 eV per atom on average, and a compound carries its elements' errors in proportion.", "The states at the Fermi level are averaged over about 0.1 eV.", "A label such as Sc1 counts that element's sites, in the structure's order.", "The formation energy is relative to hcp Sc (ferromagnetic in r²SCAN, unlike the real metal; the moments lower that metal by about 40 meV per Sc atom), fcc Ir, hcp Zn and α-Ga.", "Our list of phases has no other structure of this formula, so none was compared."], "values": {"formation_energy_eV_per_atom": -0.692, "energy_above_hull_meV_per_atom": 0, "cohesive_energy_eV_per_atom": 4.32, "band_gap_eV": 0.0, "states_at_fermi_level_per_eV_per_atom": 0.5, "unenhanced_sommerfeld_coefficient_mJ_per_K2_per_mol_of_atoms": 1.17, "density_g_per_cm3": 6.64, "volume_Å3_per_atom": 17.89, "magnetic_order": "none", "formation_energy_with_spin_orbit_eV_per_atom": -0.691, "band_gap_with_spin_orbit_eV": 0.0, "states_at_fermi_level_with_spin_orbit_per_eV_per_atom": 0.49, "dimensions_of_bonding": 3, "is_polar": false, "nearest_neighbours_Å": {"Sc–Ir": 2.77, "Sc–Zn": 2.8, "Sc–Ga": 2.88}, "neighbours": {"Sc1": "1 Ir at 2.77 Å, 4 Zn (3 at 2.83 and 1 at 2.91 Å), 3 Ga at 2.88 Å and 6 Sc (3 at 3.29 and 3 at 3.39 Å)", "Sc2": "4 Zn (1 at 2.80 and 3 at 2.88 Å), 3 Ir at 2.84 Å, 1 Ga at 2.91 Å and 6 Sc (3 at 3.23 and 3 at 3.29 Å)", "Ir": "8 Sc (2 at 2.77 and 6 at 2.84 Å) and 6 Zn at 3.30 Å", "Zn": "8 Sc at 2.80 to 2.91 Å, 3 Ga at 3.29 Å and 3 Ir at 3.30 Å", "Ga": "8 Sc (6 at 2.88 and 2 at 2.91 Å) and 6 Zn at 3.29 Å"}, "lowest_mixture_of_other_formulas": [{"formula": "Sc6IrZn5", "space_group": "Cmmm", "share_of_atoms": 0.429, "formation_energy_eV_per_atom": -0.55, "structure_is_from": "Alexandria"}, {"formula": "Sc4Ir3Zn", "space_group": "R-3m", "share_of_atoms": 0.238, "formation_energy_eV_per_atom": -0.968, "structure_is_by_analogy": true}, {"formula": "Sc3Ga2", "space_group": "I4/mcm", "share_of_atoms": 0.208, "formation_energy_eV_per_atom": -0.643, "structure_is_from": "the Materials Project"}, {"formula": "ScZnGa", "space_group": "P6_3mc", "share_of_atoms": 0.125, "formation_energy_eV_per_atom": -0.617, "structure_is_from": "our own calculations"}], "energy_above_that_mixture_meV_per_atom": -15}, "structure": {"cell": {"a": 4.664, "c": 22.799}, "sites": [["Sc", "6c", 0, 0, 0.1216], ["Sc", "6c", 0, 0, 0.3723], ["Ir", "3a", 0, 0, 0], ["Zn", "6c", 0, 0, 0.2493], ["Ga", "3b", 0, 0, 0.5]], "relaxed_in": "r²SCAN", "before_relaxation": {"source": "a calculated one from the Alexandria database", "space_group": "R-3m", "cell": {"a": 4.687, "c": 22.944}, "sites": [["Sc", "6c", 0, 0, 0.1216], ["Sc", "6c", 0, 0, 0.3722], ["Ir", "3a", 0, 0, 0], ["Zn", "6c", 0, 0, 0.2486], ["Ga", "3b", 0, 0, 0.5]]}}, "notes_on_the_results": {"notes": ["No lower state came from starting with parallel or opposed spins."]}, "run_times": {"relaxation_and_ground_state": ["The learned potential PET-MAD, first guess at the structure, which DFT may not use (8 atoms): 12 s on 4 vCPUs (AMD EPYC).", "r²SCAN single point, 9 runs: from 8 s (8 atoms, 256 k-points, light settings) to 27 s (16 atoms, 128 k-points, spin-polarised, light settings) on 4 vCPUs (AMD EPYC), summing to 2.7 min.", "r²SCAN single point, 2 runs (16 atoms, 128 k-points, spin-polarised, light settings): 14 to 15 s each on 16 vCPUs (AMD EPYC).", "r²SCAN relaxation (8 atoms, 256 k-points, 5 steps): 18 s on 4 vCPUs (AMD EPYC).", "r²SCAN single point with band energies (8 atoms, 338 k-points, bands at 154 k-points): 23 s on 4 vCPUs (AMD EPYC).", "r²SCAN single point with density of states (8 atoms, 196 k-points, 1,568-point k-mesh for the density of states): 18 s on 4 vCPUs (AMD EPYC).", "r²SCAN+SOC single point with density of states (8 atoms, 196 k-points, 1,568-point k-mesh for the density of states): 18 s on 16 vCPUs (AMD EPYC).", "Together these used 28 vCPU-minutes."]}}